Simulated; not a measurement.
{"formula": "TlH2PO3", "space_group": "Pna2_1", "property": "Seebeck coefficient against doping and temperature", "of": {"carriers": "electrons"}, "method": {"name": "Boltzmann equation at a constant relaxation time, on HSE06's bands with spin–orbit coupling, as our own script fitted them to its levels and r²SCAN's", "program": "The DFT code and BoltzTraP2 26.3.1", "known_error": "In our only tests with gaps over 1 eV in r²SCAN, on three oxides and TiCoSb, whose gaps reach 2.2 eV, it fell short of all 14 measured coefficients, typically by a third. Our checks add no k-points between the lines that a note describes, so a value can occasionally be off by several times what they show, above all where many bands cross near an edge, as in a supercell."}, "notes": ["Each mass is that of one parabolic band with as many electrons and the same conductivity or Seebeck coefficient.", "The values without an axis are for grains of all orientations side by side.", "While one sign of carrier conducts, the coefficient depends on how the relaxation time changes with energy, and not on its length. The second set of values has scattering in proportion to the density of states, which in doped crystals missed measurements by more, nearly always falling short, and sometimes had the wrong sign.", "The highest power factor is sought among the dopings of 10¹⁷ to 10²¹ per cm³ that give the coefficient the carriers' own sign, and leave the Fermi level within 0.5 eV of the gap.", "Doping only moves the Fermi level in the static crystal's bands, which is crude at 10²¹ per cm³. Phonon drag and polarons are left out, and whether the crystal can be so doped or so heated isn't calculated.", "The remaining notes are on the crystal's structure and ground state.", "The gap in r²SCAN is typically 20 to 30% too narrow, by our tests.", "With spin–orbit coupling a gap in r²SCAN is usually too narrow, so it needn't be nearer the real one than the gap without."], "values": {"net_doping_per_cm3": [1e+18, 1e+19, 1e+20, 1e+21], "seebeck_coefficient_microvolt_per_K": {"300 K": [-471, -277, -109, -27], "600 K": [-564, -367, -181, -52], "900 K": [-618, -421, -229, -76]}, "seebeck_coefficient_with_scattering_by_density_of_states_microvolt_per_K": {"300 K": [-423, -230, -74, -2], "600 K": [-511, -314, -132, -2], "900 K": [-560, -362, -172, -13]}, "seebeck_coefficient_by_axis_microvolt_per_K": {"a": {"300 K": [-468, -274, -105, -19], "600 K": [-556, -359, -172, -29], "900 K": [-604, -406, -213, -44]}, "b": {"300 K": [-473, -279, -111, -26], "600 K": [-566, -369, -182, -39], "900 K": [-616, -419, -226, -57]}, "c": {"300 K": [-472, -277, -110, -30], "600 K": [-566, -369, -184, -61], "900 K": [-624, -426, -235, -88]}}, "conductivity_over_relaxation_time_1e18_per_ohm_m_s": {"300 K": [0.037, 0.36, 3.5, 27], "600 K": [0.035, 0.35, 3.4, 25], "900 K": [0.032, 0.32, 3.1, 23]}, "conductivity_over_relaxation_time_by_axis_1e18_per_ohm_m_s": {"a": {"300 K": [0.025, 0.24, 2.3, 14], "600 K": [0.022, 0.22, 2.1, 13], "900 K": [0.02, 0.2, 1.9, 11]}, "b": {"300 K": [0.019, 0.19, 1.9, 15], "600 K": [0.019, 0.19, 1.8, 13], "900 K": [0.017, 0.17, 1.7, 12]}, "c": {"300 K": [0.066, 0.66, 6.4, 52], "600 K": [0.063, 0.63, 6.2, 49], "900 K": [0.059, 0.59, 5.8, 46]}}, "fermi_level_above_the_conduction_band_bottom_eV": {"300 K": [-0.08, -0.01, 0.08, 0.36], "600 K": [-0.21, -0.09, 0.06, 0.35], "900 K": [-0.37, -0.19, 0.01, 0.32]}, "conductivity_mass_in_electron_masses": {"300 K": [0.77, 0.77, 0.8, 1.0], "600 K": [0.81, 0.81, 0.84, 1.1], "900 K": [0.88, 0.88, 0.91, 1.2]}, "seebeck_mass_in_electron_masses": {"300 K": [0.84, 0.85, 0.86, 0.9], "600 K": [0.86, 0.86, 0.87, 0.87], "900 K": [0.88, 0.88, 0.88, 0.88]}, "highest_power_factor_over_relaxation_time_1e10_W_per_m_K2_s": {"300 K": 4.3, "600 K": 12, "900 K": 19}, "doping_at_that_power_factor_per_cm3": {"300 K": 7e+19, "600 K": 2e+20, "900 K": 3e+20}, "seebeck_coefficient_at_that_power_factor_microvolt_per_K": {"300 K": -130, "600 K": -140, "900 K": -152}, "gap_of_these_bands_eV": 4.63}, "structure": {"cell": {"a": 6.655, "b": 6.842, "c": 8.879}, "sites": [["Tl", "4a", 0.0079, 0.0556, 0], ["H", "4a", 0.0543, 0.3917, 0.3688], ["H", "4a", 0.2186, 0.6969, 0.2185], ["P", "4a", 0.0333, 0.5091, 0.747], ["O", "4a", 0.1334, 0.6535, 0.6438], ["O", "4a", 0.1491, 0.5885, 0.1606], ["O", "4a", 0.1671, 0.3507, 0.8133]], "relaxed_in": "r²SCAN", "starting_structure": "a calculated one from the Materials Cloud three-dimensional crystals database, as copied in the data set Massive Atomic Diversity"}, "ground_state": {"method": "r²SCAN", "program": "dft", "energy_above_hull_meV_per_atom": 9, "magnetic_order": "none"}, "notes_on_the_results": {"notes": ["The bands are r²SCAN's, corrected by a fit to HSE06's own levels at 35 k-points. Near the edges the fit misses a point that is left out of it by about 1 meV, on average.", "The bands have a gap of 4.63 eV, against a gap of 3.92 eV in r²SCAN with spin–orbit coupling.", "Within 0.3 eV of their bottom, the conduction bands have minima at a point near k = (0, 0.08, 0) (2 valleys, in one spin–orbit branch) and at Γ (one valley, in one spin–orbit branch, 0.02 eV higher). Here k is in the reciprocal axes of the conventional cell. Valleys with a barrier of under 15 meV between them count as one. Where the coupling parts the spins, a valley that is named for a point may lie beside it. Where two bands cross, the interpolation can make the crossing look like a valley.", "The sums count the calculated bands' states within 1.2 eV of the band edges, with BoltzTraP2's limit on the Fermi function's argument (fd._FD_XMAX) set to 60. For the second set, our script finds the mean squared velocity at each energy in bins of 0.005 meV, on up to eight randomly shifted k-meshes.", "BoltzTraP2 interpolated the bands from 473 k-points that symmetry leaves distinct, and misses further points near the edges by about 1 meV. The crystal's lattice planes lie up to 8.9 Å apart, so each k-point near a band edge was put on a line of 12 across the zone, at right angles to those planes. As a check, the sums were repeated with lines of half as many, and with a Fourier series that is smoother from one line to the next, each time with other random shifts. That changes the given tables of Seebeck coefficients and conductivities by 3% or less, with a coefficient's size taken as at least 86 μV/K and at most 500."]}, "run_times": {"this_property": ["r²SCAN+SOC single point with band energies, 5 runs (28 atoms, 24 k-points): from 20 s (bands at 5 k-points) to 1.9 min (bands at 87 k-points) on 16 vCPUs (AMD EPYC), summing to 4.5 min.", "Gaussian-process model of a hybrid's correction to the bands, 3 runs: 2 to 3 s each on 4 vCPUs (AMD EPYC), summing to 7 s.", "HSE06+SOC single point with band energies, 2 runs (28 atoms, 8 k-points, light settings): 4.0 min (bands at 12 k-points) and 6.1 min (bands at 18 k-points) on 16 vCPUs (AMD EPYC).", "r²SCAN+SOC single point with band energies, 4 runs (28 atoms, 24 k-points): from 3.6 min (bands at 80 k-points) to 5.5 min (bands at 81 k-points) on 16 vCPUs (Intel Xeon), summing to 17 min.", "BoltzTraP2, band interpolation and Boltzmann transport, 3 runs (28 atoms, 16 bands): from 14 s (355 irreducible k-points) to 21 s (473 irreducible k-points) on 4 vCPUs (AMD EPYC), summing to 49 s.", "BoltzTraP2, band interpolation and search for valleys (28 atoms, 16 bands, 156 irreducible k-points): 3 s on 4 vCPUs (AMD EPYC).", "Together these used 8.4 vCPU-hours."]}}